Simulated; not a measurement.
{"formula": "VWMn2", "space_group": "P4/mmm", "property": "electric field gradients and quadrupole couplings", "method": {"name": "r²SCAN", "program": "dft", "known_error": "In our tests on 74 crystals, none a known magnet or with a U, 83 quadrupole couplings lay typically 10% from the measured ones, but small ones can be far off, and in four salts with nearly degenerate d orbitals Fe's Mössbauer splittings were mostly 1.6 to 3 times too large."}, "notes": ["The gradients are for atoms at rest. Vzz is the tensor's principal value of largest size. A coupling is the size of eQVzz/h, for the isotope's tabulated quadrupole moment Q (Stone, IAEA, INDC(NDS)-0833, 2021).", "Spin–orbit coupling is left out, which can move the gradients at and beside W. In our tests it moved some heavy elements' by next to nothing, and Bi's in Bi₂Se₃ by over half.", "We haven't compared a gradient at W with measurement, so the known error doesn't cover it.", "The gradients are those of the magnetic state, whose order, uneven filling of the orbitals or slight distortion can give a site a gradient or an asymmetry that the structure's symmetry forbids. Where it makes a site's atoms differ, the largest is given. An NQR line leaves out the hyperfine field of that order, which would split it.", "The remaining notes are on the crystal's structure and ground state.", "r²SCAN can give a metal moments that are too large, or that the real one lacks, and can choose the wrong order."], "caution": "Some of these results are doubtful; see the notes after them.", "structure": {"cell": {"a": 2.957, "c": 6.141}, "sites": [["V", "1a", 0, 0, 0], ["W", "1b", 0, 0, 0.5], ["Mn", "2h", 0.5, 0.5, 0.2402]], "relaxed_in": "r²SCAN", "starting_structure": "a calculated one from the Alexandria database"}, "values": {"sites": {"V": {"Vzz_1e21_V_per_m2": -0.15, "asymmetry": 0.0, "Vzz_axis": "along c", "isotope": "51V", "quadrupole_coupling_size_MHz": 0.188, "highest_NQR_line_MHz": 0.04}, "W": {"Vzz_1e21_V_per_m2": 5.59, "asymmetry": 0.0}, "Mn": {"Vzz_1e21_V_per_m2": 0.31, "asymmetry": 0.0, "isotope": "55Mn", "quadrupole_coupling_size_MHz": 2.49, "highest_NQR_line_MHz": 0.746}}}, "ground_state": {"method": "r²SCAN", "program": "dft", "energy_above_hull_meV_per_atom": 157, "magnetic_order": "ferrimagnetic"}, "notes_on_the_results": {"notes": ["By Löwdin's projections, V's d orbitals hold 3.93 electrons, and dxy + dx²−y² − (dxz + dyz)/2 − dz² is −0.01, with z along the axis of Vzz. These counts move charge from anions to cations, so they compare only between sites with like neighbours, and to about 0.03 electron. A positive imbalance makes Vzz more positive, but uneven p orbitals, which aren't counted, often outweigh it.", "At W and Mn, a coarser mesh of k-points may change the gradient by up to a quarter, or by 0.04 × 10²¹ V/m² where it is small."]}, "run_times": {"this_property": ["r²SCAN single point with electric field gradients, 2 runs (4 atoms, spin-polarised): 27 s (7,056 k-points) and 2.2 min (18,772 k-points) on 16 vCPUs (Intel Xeon).", "r²SCAN single point (4 atoms, 3,872 k-points, spin-polarised): 1.8 min on 4 vCPUs (Intel Xeon).", "Together these used 49 vCPU-minutes."]}}